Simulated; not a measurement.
{"formula": "LaCuGa6", "space_group": "P4/mmm", "property": "orbital make-up of the electronic states", "method": {"name": "r²SCAN, with Löwdin's projections of the states", "program": "our DFT code", "known_error": "In our tests on 61 crystals, our DFT code and VASP agreed within 0.05 eV on a centre and 1 point on a share nine times in ten, but another choice of orbitals often changes a share by 10 to 60% of itself, and typically moves a centre by 0.1 eV, or by 0.3 for an early metal's d and 0.7 for a metal's p."}, "notes": ["Our DFT code projects the states on free atoms' orbitals, made orthogonal by Löwdin's method, and our own script averages over energy, so counts and shares are approximate.", "A shell's centre is the mean energy of the middle 80% of its filled states, over all its element's atoms, and its marks are the means around their 10% and 90% points. Its count includes its share of the bonds, so a formally empty shell has one too.", "Energies are from the Fermi level, and states are counted down to −12 eV, or −17 for La 5d, Ga 4s and Ga 4p. A shell may have gaps between its marks, so its centre is a mean and needn't be a level. Weight in a distant band can pull a mark far out, and the centre too.", "Densities of states are of both spins, and are converged to about 5%, except beside narrow peaks and in dips. Those at the Fermi level are averaged over about 0.1 eV, so beside a steep edge they take in its tail.", "The rest of the states lies in shells that aren't named, such as most elements' outer s, or in no orbital, as between the atoms. Most metals' empty p shells aren't projected on, so their neighbours' counts and shares take in part of that weight.", "The d shell of La is wide enough to take in part of the neighbours' states, so its weight in the filled states and at the Fermi level can be too high.", "The f shell of La is empty in the free atom, so its count is mixed in from other states, and its weight in the filled states and at the Fermi level depends much on the projection."], "values": {"filled_shells": {"La 5d": {"electrons_per_atom": 2.1, "centre_eV": -2.9, "lower_mark_eV": -7.7, "upper_mark_eV": -0.6}, "La 4f": {"electrons_per_atom": 0.2, "centre_eV": -1.51, "lower_mark_eV": -4.8, "upper_mark_eV": -0.2}, "Cu 3d": {"electrons_per_atom": 9.7, "centre_eV": -3.89, "lower_mark_eV": -4.7, "upper_mark_eV": -2.9}, "Ga 4s": {"electrons_per_atom": 1.0, "centre_eV": -6.95, "lower_mark_eV": -10.2, "upper_mark_eV": -2.4}, "Ga 4p": {"electrons_per_atom": 2.1, "centre_eV": -3.81, "lower_mark_eV": -8.6, "upper_mark_eV": -1.0}}, "states_at_the_fermi_level_per_eV_per_atom": 0.19, "mean_states_per_eV_per_atom_in_ranges_from_the_fermi_level": {"−1.5 to 0 eV": 0.3, "−0.3 to 0 eV": 0.23, "0 to 0.3 eV": 0.18, "0 to 1.5 eV": 0.42}, "shares_at_the_fermi_level_percent": {"Ga 4p": 53, "Ga 4s": 17, "La 5d": 15, "La 4f": 8, "Cu 3d": 2, "the rest": 4}, "states_at_the_fermi_level_per_eV_per_atom_of_its_element": {"La 5d": 0.22, "La 4f": 0.13, "Cu 3d": 0.033, "Ga 4s": 0.043, "Ga 4p": 0.13}}, "structure": {"cell": {"a": 4.406, "c": 7.636}, "sites": [["La", "1a", 0, 0, 0], ["Cu", "1b", 0, 0, 0.5], ["Ga", "2h", 0.5, 0.5, 0.1589], ["Ga", "4i", 0, 0.5, 0.3328]], "relaxed_in": "r²SCAN", "starting_structure": "a calculated one from the Alexandria database"}, "ground_state": {"method": "r²SCAN", "program": "our DFT code", "energy_above_hull_meV_per_atom": 0, "magnetic_order": "none"}, "notes_on_the_results": {"notes": ["Within 1.5 eV of the Fermi level the density of states, per eV and atom and averaged over about 0.1 eV, is highest (0.78) at +1.35 eV. Within 1.5 eV of the Fermi level it is lowest (0.16) at +0.05 eV."]}, "run_times": {"this_property": ["Our DFT code, r²SCAN single point with density of states (8 atoms, 320 k-points, 2,025-point k-mesh for the density of states): 13 s on 16 vCPUs (AMD EPYC)."]}}